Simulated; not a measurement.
{"formula": "Nd2Cu2Cd", "space_group": "Cmmm", "property": "phonon spectrum", "method": {"name": "harmonic phonons by finite displacements in r²SCAN", "program": "Our DFT code for the forces and phonopy 4.13 for the interpolation, with our own scripts for the force constants and sums", "known_error": "In our tests on crystals that r²SCAN makes metals without moments, the entropy at 298 K was typically 2% from the measured one and at worst 13% too low (13 crystals), the highest optical frequency at Γ, without any longitudinal shift, typically 4% and at worst 14% (14), and the zone's boundary wasn't tested."}, "notes": ["The force constants are from frozen waves at 12 distinct wavevectors, on a superlattice that is at least 11 Å across. The softest waves were calculated again with more k-points.", "The electrons are smeared by 0.15 eV, which weakens any anomaly that comes from the Fermi surface.", "The sums over the modes are given whether or not the crystal survives to each temperature, and leave out anharmonicity, thermal expansion and the electrons' part.", "The sums also lack the part of the 4f electrons that are held in the core.", "The k-points can move a metal's low modes far: in our tests a denser mesh raised one by half in one metal, and made a large imaginary one real in another.", "An instability that the Fermi surface causes between the calculated wavevectors could be missed, as could a weak one to a uniform strain.", "The Debye temperature is that of a Debye spectrum with the same mean frequency, and can lie far from the usual one, which rests on the sound waves.", "The dispersion's lines are in the reciprocal axes of the conventional cell, and run from Γ up to the wave that doubles the primitive cell. A point with * is interpolated, which is least sure for the lowest branches, and can make a real mode imaginary.", "Wavevectors q are in the reciprocal axes of the conventional cell. After ≡ comes the shortest equivalent one.", "Our tests of these vibrations against measurement had no crystal with a partly filled 4f shell in the core.", "The remaining notes are on the crystal's structure and ground state.", "Nd is calculated as trivalent, with its 4f electrons held in the core, so their moment and levels are left out. Its PAW file is pslibrary's, regenerated with an added f projector that was set by agreement with VASP."], "caution": "Some of these results are doubtful; see the notes after them.", "structure": {"cell": {"a": 4.236, "b": 14.485, "c": 3.739}, "sites": [["Nd", "4i", 0, 0.1326, 0], ["Cu", "4j", 0, 0.2969, 0.5], ["Cd", "2c", 0.5, 0, 0.5]], "relaxed_in": "r²SCAN", "starting_structure": "a calculated one from the Materials Project"}, "values": {"has_imaginary_modes": null, "highest_frequency_cm-1": 187, "optical_frequencies_at_gamma_cm-1": [68, 69, 86, 88, 96, 101, 134, 134, 136, 136, 143, 187], "frequencies_at_zone_boundary_cm-1": {"q = (1/2, 1/2, 1/2)": [6, 58, 66, 72, 78, 91, 98, 100, 105, 114, 119, 126, 127, 176, 178], "q = (1, 0, 0) ≡ (0, 1, 0)": [38, 40, 43, 43, 65, 72, 94, 97, 98, 129, 131, 134, 136, 145, 187], "q = (0, 0, 1/2)": [45, 67, 70, 71, 76, 80, 80, 89, 110, 110, 115, 132, 137, 144, 186], "q = (1, 0, 1/2) ≡ (0, 1, 1/2)": [48, 49, 52, 76, 79, 81, 86, 91, 110, 112, 117, 132, 133, 147, 186], "q = (1/2, 1/2, 0)": [50, 55, 57, 70, 72, 79, 86, 95, 104, 116, 122, 126, 127, 177, 178]}, "dispersion_cm-1": {"(ζ, 0, 0)": {"ζ = 0": [0, 0, 0, 68, 69, 86, 88, 96, 101, 134, 134, 136, 136, 143, 187], "ζ = 1/4*": [31, 38, 61, 65, 69, 70, 85, 102, 108, 116, 129, 132, 134, 160, 186], "ζ = 1/2": [51, 54, 59, 71, 71, 79, 85, 99, 101, 116, 122, 127, 127, 177, 178], "ζ = 3/4*": [31, 42, 44, 58, 83, 85, 90, 90, 98, 119, 127, 129, 132, 161, 185], "ζ = 1": [38, 40, 43, 43, 65, 72, 94, 97, 98, 129, 131, 134, 136, 145, 187]}, "(0, ζ, 0)": {"ζ = 0": [0, 0, 0, 68, 69, 86, 88, 96, 101, 134, 134, 136, 136, 143, 187], "ζ = 1/4*": [9, 12, 19, 66, 66, 88, 90, 94, 102, 134, 134, 134, 136, 144, 187], "ζ = 1/2": [19, 23, 37, 58, 60, 89, 91, 93, 101, 131, 133, 134, 136, 145, 187], "ζ = 3/4*": [29, 33, 49, 53, 54, 81, 93, 96, 99, 129, 131, 134, 136, 145, 187], "ζ = 1": [38, 40, 43, 43, 65, 72, 94, 97, 98, 129, 131, 134, 136, 145, 187]}, "(0, 0, ζ)": {"ζ = 0": [0, 0, 0, 68, 69, 86, 88, 96, 101, 134, 134, 136, 136, 143, 187], "ζ = 1/8*": [19, 20, 34, 68, 70, 79, 88, 101, 104, 131, 132, 134, 135, 144, 187], "ζ = 1/4*": [39, 39, 61, 67, 69, 73, 87, 106, 107, 123, 127, 132, 133, 144, 186], "ζ = 3/8*": [52, 57, 58, 69, 76, 76, 84, 98, 109, 114, 119, 132, 135, 144, 186], "ζ = 1/2": [45, 67, 70, 71, 76, 80, 80, 89, 110, 110, 115, 132, 137, 144, 186]}}, "density_of_states": {"bin_width_cm-1": 10, "percent_of_modes": [0, 1, 1, 3, 5, 6, 10, 8, 9, 11, 6, 8, 11, 8, 2, 2, 2, 2, 6]}, "mean_frequency_cm-1": 100, "mean_frequency_by_element_cm-1": {"Nd": 83, "Cu": 129, "Cd": 77}, "debye_temperature_of_the_mean_frequency_K": 193, "widest_gap_cm-1": 6, "branch_groups": [{"branches": 13, "range_cm-1": [0, 137], "kinetic_energy_percent": {"Nd": 45, "Cu": 32, "Cd": 23}}, {"branches": 2, "range_cm-1": [143, 187], "kinetic_energy_percent": {"Cu": 94}}], "zero_point_energy_meV_per_atom": 18.7, "vibrational_free_energy_meV_per_atom": {"50 K": 17, "100 K": 10, "200 K": -20, "298 K": -62, "600 K": -234, "1000 K": -523}, "vibrational_entropy_J_per_K_mol_atoms": {"50 K": 8.2, "100 K": 20.3, "200 K": 35.9, "298 K": 45.6, "600 K": 62.8, "1000 K": 75.5}, "isochoric_heat_capacity_J_per_K_mol_atoms": {"50 K": 13.4, "100 K": 20.7, "200 K": 23.7, "298 K": 24.4, "600 K": 24.8, "1000 K": 24.9}, "isochoric_specific_heat_at_298_K_J_per_g_K": 0.231, "mean_on_site_force_constant_N_per_m": {"Nd": 67, "Cu": 68, "Cd": 42}, "rms_displacement_along_one_axis_at_298_K_Å": null, "rms_displacement_along_one_axis_at_0_K_Å": null, "rms_displacement_by_axis_at_298_K_Å": null}, "ground_state": {"method": "r²SCAN", "program": "our DFT code", "energy_above_hull_meV_per_atom": 0, "magnetic_order_without_4f_moments": "none"}, "notes_on_the_results": {"notes": ["The mode of 6 cm⁻¹ at q = (1/2, 1/2, 1/2) is within the calculation's noise of zero, and so might be imaginary.", "The zone's boundary is listed only where a wave doubles the cell. The softest mode there has 49% of its kinetic energy on Cd, 33% on Nd and 18% on Cu. Cd moves furthest.", "A mode at Γ or on the zone's boundary is too soft, beside the calculation's noise, to be sure of its frequency or that it's real, so the displacements are unsettled and may be far off, and the sums at 50 to 200 K are less sure than the rest."]}, "run_times": {"this_property": ["Our DFT code, r²SCAN single point, 2 runs (5 atoms): 36 s (768 k-points) and 96 s (2,048 k-points) on 4 vCPUs (Intel Xeon).", "Our DFT code, r²SCAN single point, 58 runs: from 38 s (5 atoms, 768 k-points) to 5.0 min (20 atoms, 192 k-points) on 16 vCPUs, summing to 2.2 h.", "phonopy, phonon spectrum and thermal properties from given force constants (5 atoms): 2 s on 4 vCPUs (AMD EPYC).", "phonopy, phonon density of states from given force constants (5 atoms): 2 s on 4 vCPUs (AMD EPYC).", "phonopy, phonon dispersion from given force constants (5 atoms): 2 s on 4 vCPUs (AMD EPYC).", "Together these used 35 vCPU-hours."]}}